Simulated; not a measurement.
{"formula": "La3Ni2Si3", "space_group": "Cmcm", "property": "plasma frequency and Fermi velocity", "method": {"name": "r²SCAN", "program": "The DFT code and BoltzTraP2 26.3.1", "known_error": "In our tests on 28 metals, its plasma frequencies missed the measured ones by 13% in the median and were mostly too high, most of all in the magnets Fe and FeSn, at 1.7 and 2.6 times the measured."}, "notes": ["BoltzTraP2 interpolated the bands from 1930 irreducible k-points. The sums over the Fermi surface are at 300 K, without spin–orbit coupling. The plasma frequency is Drude's, unscreened. All electrons are taken to have one mean free path λ, which isn't calculated. Correlations that make electrons heavier are left out."], "structure": {"cell": {"a": 4.139, "b": 11.009, "c": 15.388}, "sites": [["La", "4c", 0, 0.0639, 0.25], ["La", "8f", 0, 0.3525, 0.0936], ["Ni", "8f", 0, 0.3619, 0.6199], ["Si", "4c", 0, 0.7674, 0.25], ["Si", "8f", 0, 0.0787, 0.0539]], "relaxed_in": "r²SCAN", "starting_structure": "a calculated one from the Alexandria database"}, "values": {"plasma_frequency_eV": 1.99, "rms_fermi_velocity_1e5_m_per_s": 2.56, "resistivity_times_mean_free_path_1e-16_ohm_m2": 33.4, "lowest_plasma_frequency_eV": 1.56, "highest_plasma_frequency_eV": 2.55, "resistivity_times_mean_free_path_along_best_axis_1e-16_ohm_m2": 21.9, "resistivity_times_mean_free_path_along_worst_axis_1e-16_ohm_m2": 48.8}, "ground_state": {"method": "r²SCAN", "program": "dft", "energy_above_hull_meV_per_atom": 33, "magnetic_order": "none"}, "notes_on_the_results": {"notes": ["The plasma frequency is 2.55 eV along a, 1.72 along b and 1.56 along c, with a root mean square of 1.99. On their own k-mesh, these sums have 0.51 states per eV and atom at the Fermi level.", "The resistivity times λ is 21.9 × 10⁻¹⁶ Ω m² along a, 42.2 along b and 48.8 along c, with a harmonic mean of 33.4."]}, "run_times": {"this_property": ["r²SCAN single point with band energies, 10 runs (16 atoms, 180 k-points): from 17 s (bands at 54 k-points) to 74 s (bands at 965 k-points) on 16 vCPUs (AMD EPYC), summing to 8.2 min.", "BoltzTraP2, band interpolation and Boltzmann transport, 5 runs (16 atoms): from 4 s (12 bands, 54 irreducible k-points) to 38 s (12 bands, 1,930 irreducible k-points) on 4 vCPUs (AMD EPYC), summing to 61 s.", "Together these used 2.2 vCPU-hours."]}}